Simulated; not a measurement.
{"formula": "La3Fe2Cu2Si4", "space_group": "Immm", "property": "orbital make-up of the electronic states", "method": {"name": "r²SCAN, with Löwdin's projections of the states", "program": "our DFT code", "known_error": "In our tests on 61 crystals, our DFT code and VASP agreed within 0.05 eV on a centre and 1 point on a share nine times in ten, but another choice of orbitals often changes a share by 10 to 60% of itself, and typically moves a centre by 0.1 eV, or by 0.3 for an early metal's d and 0.7 for a metal's p."}, "notes": ["Our DFT code projects the states on free atoms' orbitals, made orthogonal by Löwdin's method, and our own script averages over energy, so counts and shares are approximate.", "A shell's centre is the mean energy of the middle 80% of its filled states, over all its element's atoms, and its marks are the means around their 10% and 90% points. Its count includes its share of the bonds, so a formally empty shell has one too.", "Energies are from the Fermi level, and states are counted down to −12 eV, or −17 for La 5d and Si 3p. A shell may have gaps between its marks, so its centre is a mean and needn't be a level. Weight in a distant band can pull a mark far out, and the centre too.", "Densities of states are of both spins, and are converged to about 5%, except beside narrow peaks and in dips. Those at the Fermi level are averaged over about 0.1 eV, so beside a steep edge they take in its tail.", "The rest of the states lies in shells that aren't named, such as most elements' outer s, or in no orbital, as between the atoms. Most metals' empty p shells aren't projected on, so their neighbours' counts and shares take in part of that weight.", "The d shell of La is wide enough to take in part of the neighbours' states, so its weight in the filled states and at the Fermi level can be too high.", "The f shell of La is empty in the free atom, so its count is mixed in from other states, and its weight in the filled states and at the Fermi level depends much on the projection.", "The remaining notes are on the crystal's structure and ground state.", "r²SCAN puts the magnetic metals Cr, Fe and Co too low in energy beside many of their compounds, so one that has been made can seem unstable, most of all where that element is among its competing phases.", "r²SCAN can give a metal moments that are too large, or that the real one lacks, and can choose the wrong order."], "caution": "The crystal's structure or ground state is in some doubt; see the notes after the results.", "values": {"filled_shells": {"La 5d": {"electrons_per_atom": 2.3, "centre_eV": -2.44, "lower_mark_eV": -7.2, "upper_mark_eV": -0.3}, "La 4f": {"electrons_per_atom": 0.2, "centre_eV": -1.85, "lower_mark_eV": -4.9, "upper_mark_eV": -0.3}, "Fe 3d": {"electrons_per_atom": 6.7, "centre_eV": -2.53, "lower_mark_eV": -4.1, "upper_mark_eV": -0.6}, "Cu 3d": {"electrons_per_atom": 9.7, "centre_eV": -3.43, "lower_mark_eV": -4.0, "upper_mark_eV": -2.6}, "Si 3p": {"electrons_per_atom": 3.2, "centre_eV": -2.71, "lower_mark_eV": -5.5, "upper_mark_eV": -0.8}}, "states_at_the_fermi_level_per_eV_per_atom": 0.49, "mean_states_per_eV_per_atom_in_ranges_from_the_fermi_level": {"−1.5 to 0 eV": 0.75, "−0.3 to 0 eV": 0.44, "0 to 0.3 eV": 0.54, "0 to 1.5 eV": 0.57}, "shares_at_the_fermi_level_percent": {"La 5d": 46, "Fe 3d": 25, "Si 3p": 12, "Cu 3d": 3, "La 4f": 3, "the rest": 11}, "states_at_the_fermi_level_per_eV_per_atom_of_its_element": {"La 5d": 0.83, "La 4f": 0.057, "Fe 3d": 0.67, "Cu 3d": 0.091, "Si 3p": 0.16}}, "structure": {"cell": {"a": 4.172, "b": 4.264, "c": 24.002}, "sites": [["La", "2a", 0, 0, 0], ["La", "4j", 0.5, 0, 0.1501], ["Fe", "4i", 0, 0, 0.2486], ["Cu", "4j", 0.5, 0, 0.4026], ["Si", "4i", 0, 0, 0.4494], ["Si", "4j", 0.5, 0, 0.3008]], "relaxed_in": "r²SCAN", "starting_structure": "a calculated one from the Open Quantum Materials Database"}, "ground_state": {"method": "r²SCAN", "program": "our DFT code", "energy_above_hull_meV_per_atom": 49, "magnetic_order": "antiferromagnetic"}, "notes_on_the_results": {"notes": ["Within 1.5 eV of the Fermi level the density of states, per eV and atom and averaged over about 0.1 eV, is highest (0.94) at −1.40 eV. Within 1.5 eV of the Fermi level it is lowest (0.42) at −0.15 eV.", "The remaining notes are on the crystal's structure and ground state.", "In its magnetic order, a distortion strains the crystal by up to 0.6%, which is averaged out in the structure that is given."]}, "run_times": {"this_property": ["Our DFT code, r²SCAN single point with density of states (22 atoms, 6×6×6 k-mesh, 11×11×11 k-mesh for the density of states, spin-polarised): 7.3 min on 16 vCPUs (AMD EPYC)."]}}